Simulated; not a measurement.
{"formula": "La2FeAuC", "space_group": "P4/mmm", "property": "plasma frequency and Fermi velocity", "method": {"name": "r²SCAN", "program": "The DFT code and BoltzTraP2 26.3.1", "known_error": "In our tests on 28 metals, its plasma frequencies missed the measured ones by 13% in the median and were mostly too high, most of all in the magnets Fe and FeSn, at 1.7 and 2.6 times the measured."}, "notes": ["BoltzTraP2 interpolated the bands from 4059 irreducible k-points. The sums over the Fermi surface are at 300 K, without spin–orbit coupling. The plasma frequency is Drude's, unscreened. All electrons are taken to have one mean free path λ, which isn't calculated. Correlations that make electrons heavier are left out.", "These are the figures of the magnetic order that is given, and can change much with that order.", "The remaining notes are on the crystal's structure and ground state.", "r²SCAN puts the magnetic metals Cr, Fe and Co too low in energy beside many of their compounds, so one that has been made can seem unstable, most of all where that element is among its competing phases.", "r²SCAN can give a metal moments that are too large, or that the real one lacks, and can choose the wrong order."], "structure": {"cell": {"a": 5.359, "c": 3.776}, "sites": [["La", "2e", 0, 0.5, 0.5], ["Fe", "1a", 0, 0, 0], ["Au", "1c", 0.5, 0.5, 0], ["C", "1b", 0, 0, 0.5]], "relaxed_in": "r²SCAN", "starting_structure": "a calculated one from the Alexandria database"}, "values": {"plasma_frequency_eV": 2.52, "rms_fermi_velocity_1e5_m_per_s": 3.13, "resistivity_times_mean_free_path_1e-16_ohm_m2": 27.8, "lowest_plasma_frequency_eV": 2.48, "highest_plasma_frequency_eV": 2.54, "resistivity_times_mean_free_path_along_best_axis_1e-16_ohm_m2": 27.2, "resistivity_times_mean_free_path_along_worst_axis_1e-16_ohm_m2": 29.1}, "ground_state": {"method": "r²SCAN", "program": "dft", "energy_above_hull_meV_per_atom": 55, "magnetic_order": "antiferromagnetic"}, "notes_on_the_results": {"notes": ["The plasma frequency is 2.54 eV in the ab plane and 2.48 along c, with a root mean square of 2.52. On their own k-mesh, these sums have 0.54 states per eV and atom at the Fermi level.", "The resistivity times λ is 27.2 × 10⁻¹⁶ Ω m² in the ab plane and 29.1 along c, with a harmonic mean of 27.8."]}, "run_times": {"this_property": ["r²SCAN single point with band energies, 18 runs (10 atoms, 392 k-points, spin-polarised): from 18 s (bands at 48 k-points) to 48 s (bands at 677 k-points) on 16 vCPUs (AMD EPYC), summing to 11 min.", "BoltzTraP2, band interpolation and Boltzmann transport, 5 runs (10 atoms, 10 bands): from 4 s (48 irreducible k-points) to 25 s (1,521 irreducible k-points) on 4 vCPUs (AMD EPYC), summing to 45 s.", "BoltzTraP2, band interpolation and Boltzmann transport (10 atoms, 10 bands, 4,059 irreducible k-points): 88 s on 32 vCPUs (AMD EPYC).", "Together these used 3.7 vCPU-hours."]}}